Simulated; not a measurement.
{"fragment": "I", "formula": "I", "covered_by": "CO*, 4 in the cell, or 3.6 a nm²", "face": "CoSi₂(111)", "about": "Part of a network of reactions for the thermal atomic layer deposition of CoSi2 on itself. The slab was cut from the crystal at rev-vdW-DF2's lattice (a = 5.349 Å), and is 10.7 Å thick, with its lowest 50% of atoms held and Si outermost. In rev-vdW-DF2 it had the lowest surface energy of 18 endings of 9 low-index faces that aren't polar, each in its smallest cell, at chemical potentials midway between those of the film's equilibria with its two neighbouring solids. In rev-vdW-DF2's tests of this slab with Cl, CO and an adatom, a finer k-mesh than the energies' moved an energy of adsorption by up to 0.02 eV (1.6%), a wider cell (where the site was the same) by 0.01 eV (1.2%), and more held layers by 0.09 eV (7.5%), where the percentages are of those energies' mean size.", "method": "Plane-wave PAW DFT in our DFT code. rev-vdW-DF2 made the structures and vibrations, from starts that learned potentials proposed, and r²SCAN+rVV10, optB88-vdW and RPBE are single points on those structures. optB88-vdW is close kin to rev-vdW-DF2, so their agreement shows little. RPBE has no dispersion, so it binds large fragments too weakly, to the slab and to each other. A star marks what is adsorbed. Energies are electronic, with no zero-point energy unless they say so. PET-MAD ran with D3 dispersion. The slab is Co36Si72, with its lowest 54 atoms held, in a cell of 1.12 nm² by 27.5 Å, with a dipole correction. Its k-mesh is 2×2 shifted for structures and 3×3 shifted for energies, which are extrapolated from a Gaussian smearing of 0.2 eV. Each energy had a search for lower electronic states. rev-vdW-DF2's also tested for a magnet, and the other methods have spin only where it found one. In a bond or a structure the slab's atoms are marked (s) and the layer's (l), and z is from the slab's highest atom under the layer alone. Atoms count as bonded within 1.22 times the sum of their covalent radii plus 0.1 Å, and hollows of different stacking aren't told apart. Wavenumbers are with the slab held still, so by the reduced mass the stretch of a bond to one of its atoms is too low, by up to about half where that atom is much the lighter. The layer is held still too, so the stretch of a heavy atom's bond to one of its light atoms can be several times too low. The layer's copies are spectators, and whatever the equation names is added to them. Every structure has that same count, which stay whole on the slab but are arranged anew, and its energy is taken against the layer alone, as its own search arranged it, which needn't be the lowest way. What is added can squeeze the spectators into the rest of a small cell, which can cost more than on a wide face at this coverage. Only a metal atom that is added, bare or in a complex, may bond to spectators, and not if one of its ligands is their like. Any other bond to one counts as another species, and so as another step. Whether such a layer would form, or last at a process's temperature, isn't tested here.", "the_layer_alone_in_rev-vdW-DF2": {"copies_by_their_bonds": {"C to 1 Co": 4}}, "known_errors": ["Against 9 binding energies of H, O and small molecules on Ru, Rh and Ir, derived from measurements, the mean absolute error was 0.33 eV (29% of the mean size) in rev-vdW-DF2, 0.49 (43%) in r²SCAN+rVV10, 0.33 (29%) in optB88-vdW and 0.29 (25%) in RPBE. In rev-vdW-DF2, all of them were too strong. RPBE's error is mostly that of NH₃ and two alkanes, which it binds too weakly or not at all. In rev-vdW-DF2, 7 differences between them of over 0.2 eV (0.61 on average) were 25% off, and 100% had the right sign. So rev-vdW-DF2 missed our pass mark (0.2 eV and 25%, with differences under 50% off and 85% right in sign). Trends between faces are barely tested. No measured case had a halogen, a precursor or a large ligand, or was on Mo or a compound.", "That check is of clean faces. Among spectators only two values were checked, water's binding among O on Ru and CO's barrier to burning among O on Rh (with 0.44 of a layer, against the measured 0.5), and the mean absolute error was 0.18 eV (20% of the mean size) in rev-vdW-DF2, 0.33 (37%) in r²SCAN+rVV10, 0.18 (21%) in optB88-vdW and 0.27 (30%) in RPBE. These are too few for a pass.", "A lower arrangement may exist. A fragment that is no step's reactant has seldom had such a start.", "Of 161 random states and tops on covered faces, a search twice as long from another seed found one lower by over 0.1 eV for 29 (18%), by 1.12 eV at most, and only a higher one for 25. It found one for 1 of the 2 that had none.", "In 14 random cases with no spin in the narrower cells, VASP's r²SCAN+rVV10 gave the saddles' heights over their two ends within 0.008 eV of this program's on average (1.0% of their mean size), and 0.04 eV at worst."], "search": "The learned potential PET-MAD relaxed 65 starts, and then 32 changes to the lowest. Another learned potential relaxed the lowest again. DFT relaxed 5 of the proposed structures.", "reaction": "I(g) → I*", "its_energy_eV": {"covered": {"rev-vdW-DF2": -2.29, "r²SCAN+rVV10": -2.43, "optB88-vdW": -2.24, "RPBE": -1.6, "range": "0.83 eV, 39% of their mean size (0.19 eV without RPBE)", "signs": "agree"}, "clean": {"rev-vdW-DF2": -2.52, "r²SCAN+rVV10": -2.64, "optB88-vdW": -2.46, "RPBE": -1.97}}, "rise_from_the_clean_face_eV": {"rev-vdW-DF2": 0.23, "r²SCAN+rVV10": 0.2, "optB88-vdW": 0.22, "RPBE": 0.36, "range": "0.16 eV, 63% of their mean size (0.03 eV without RPBE)", "signs": "agree"}, "in_rev-vdW-DF2": {"bonded": "I to 1 Co and 1 Si", "bonded_on_the_clean_face": "I to 1 Co and 1 Si", "bonds_to_the_slab_Å": {"I1–Co(s)": [2.71], "I1–Si(s)": [2.72]}, "bader_charge_e": -0.21, "work_function_eV": {"the_layer_alone": 5.38, "with_it": 5.17}, "wavenumbers_cm-1": "46 52 110", "to_the_nearest_spectators_Å": ["I1–C(l) 3.66", "I1–C(l) 3.68", "I1–C(l) 3.90"], "structure_Å": "I1 0.00 0.00 2.05; Co(s) -0.01 -0.40 -0.63; Si(s) -0.01 1.76 -0.02; C(l) -1.98 3.03 1.49; C(l) 1.97 3.05 1.46; C(l) -3.83 -0.41 1.47"}, "run_times": ["a search for a fragment's layers with the learned potential PET-MAD (144 atoms): 5,457 s on 16 vCPUs (AMD EPYC).", "anneals by molecular dynamics, and relaxations with a learned potential, and not DFT (116 atoms): 148 s on one shared H100.", "relaxations with a learned potential, and not DFT, 2 runs (116 to 117 atoms): 1 s each on one shared H100.", "rev-vdW-DF2 relaxation of a slab in our DFT code, 8 runs (116 to 117 atoms): 101 to 234 s each on 16 vCPUs (AMD EPYC, Intel Xeon).", "rev-vdW-DF2 single point on a slab in our DFT code, with a search for lower electronic states, 3 runs (116 to 117 atoms): 50 to 374 s each on 16 vCPUs (AMD EPYC).", "a search for a fragment's poses with the learned potential PET-MAD (109 atoms): 107 s on 16 vCPUs (AMD EPYC).", "a search for a fragment's poses among spectators with the learned potential PET-MAD (117 atoms): 325 s on 16 vCPUs (AMD EPYC).", "r²SCAN+rVV10 single point on a slab in our DFT code, with a search for lower electronic states, 2 runs (116 to 117 atoms): 226 to 704 s each on 16 vCPUs (AMD EPYC, Intel Xeon).", "optB88-vdW single point on a slab in our DFT code, with a search for lower electronic states, 2 runs (116 to 117 atoms): 78 to 128 s each on 16 vCPUs (AMD EPYC, Intel Xeon).", "RPBE single point on a slab in our DFT code, with a search for lower electronic states, 2 runs (116 to 117 atoms): 49 to 67 s each on 16 vCPUs (AMD EPYC, Intel Xeon).", "rev-vdW-DF2 force constants of an adsorbate by finite differences in our DFT code (117 atoms): 110 s on 16 vCPUs (AMD EPYC)."]}